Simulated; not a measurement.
{"formula": "Cu2HgSnTe2Se2", "space_group": "C2", "property": "point defect", "of": {"defect": "N on Se's site"}, "method": {"name": "HSE06 supercell at one k-point, with the atoms held where r²SCAN+rVV10 left them after a search in PBEsol, and corrected for its size", "program": "VASP 6.6.1, with our DFT code for the band gap and the permittivities, and pydefect 0.10.1 for the correction", "known_error": "Only two deep acceptors' levels were checked, which were 0.06 and 0.13 eV deeper than measured; those tests had no host whose gap r²SCAN closes."}, "notes": ["Charges from +1 to −1 were calculated, in a supercell of 48 atoms whose images lie 11.2 Å apart. There, at one mean-value k-point, away from Γ, VASP relaxed eight defect structures with PBEsol, and then, with r²SCAN+rVV10, the best at each charge that the defect held. A relaxation stops, often at its first step in the second functional, once it is predicted to gain under 4 meV more in the first or 8 meV in the second, and that gain is counted. One that runs out of steps may have up to 50 meV left. The size correction (after Kumagai and Oba) uses a static permittivity of 17 to 20 by axis, from our DFT code's perturbation theory with r²SCAN. That functional gives this crystal next to no gap, so the permittivity is a rough one, from a coarse k-mesh that avoids the points of high symmetry.", "A shallow level's depth isn't the hybrid's own, since the model takes its mass and permittivity from the study in r²SCAN.", "The remaining notes are on the crystal's structure and ground state.", "r²SCAN+rVV10 puts Cu's and Ag's filled d levels too high, so such a compound's gap is typically 0.6 to 1.1 eV too narrow, and can close."], "caution": "Some of these results are doubtful; see the notes after them.", "values": {"host_band_gap_eV": 0.37, "stable_charges": [0, -1], "transition_levels": [{"charges": "0/-1", "above_valence_band_eV": 0.04, "below_conduction_band_eV": 0.33, "kind": "shallow acceptor"}]}, "structure": {"cell": {"a": 13.254, "b": 6.028, "c": 6.018, "beta": 116.4}, "sites": [["Cu", "4c", 0.2499, 0, 0.2766], ["Hg", "2a", 0, 0.4976, 0], ["Sn", "2b", 0, 0.0284, 0.5], ["Te", "4c", 0.1451, 0.7609, 0.8873], ["Se", "4c", 0.14, 0.2514, 0.3918]], "relaxed_in": "r²SCAN+rVV10", "starting_structure": "a calculated one from the Open Quantum Materials Database"}, "ground_state": {"method": "r²SCAN+rVV10", "program": "our DFT code", "energy_above_hull_meV_per_atom": 23, "magnetic_order": "none"}, "notes_on_the_results": {"notes": ["VASP then ran HSE06 on two of the defect's structures and on the perfect cell, with the atoms held. Those are the states that were stable in r²SCAN or might become so, and the hybrid hasn't tested any other charge. The valence-band top is the perfect cell's highest level, moved by r²SCAN's step from its k-point to the true top, and the gap of 0.4 eV is HSE06's by our DFT code. Spin–orbit coupling is left out, and may narrow that gap by up to a few tenths of an eV.", "As the Fermi level rises through the gap, the defect's charge goes from 0 to −1. (0/−1) is shallow: no deeper state of its hole was found, and a hydrogen-like model with a calculated band mass of 1.1 free-electron masses binds it by roughly 0.044 eV. No positive state was found to be stable in the gap.", "Counting from the valence-band top, the study from r²SCAN+rVV10's energies, in the same gap, has (0/−1) shallow, about 0.044 eV from the valence-band top by a hydrogen-like model.", "At a charge of −1, it has 2 Cu at 1.94 Å, 1 Sn at 2.07 Å and 1 Hg at 2.25 Å, where Se had 2 Cu at 2.40 Å, 1 Sn at 2.60 Å and 1 Hg at 2.70 Å.", "In HSE06 some of the charge is in a band at a charge of 0, so that state is left out.", "At a charge of −1, HSE06 leaves a force of 0.8 eV/Å, net of any in the perfect cell, on an atom, so that state might gain up to some tenths of an eV by relaxing.", "These further numbers aren't settled. A state at a charge of 0 isn't counted, since some of the charge is in a band. If it is counted, then by HSE06's own states, at 0 and −1, (0/−1) lies 0.00 eV above the valence-band top. The energy of so spread a hole depends on the cell. At its one k-point, the perfect crystal's highest filled level lies 0.17 eV below the valence-band top, and the hole gains up to 0.10 eV by exchange with itself.", "With so narrow a gap in r²SCAN the bands are far from parabolic, so the band mass is rough, and so is a shallow level's depth. Only the nearest neighbours are listed, so longer bonds may be left out.", "In r²SCAN+rVV10 the crystal's bands meet or nearly do, so its step to the valence-band top is rough."]}, "run_times": {"this_property": ["Our DFT code, r²SCAN single point, 2 runs (8 atoms): 18 s (50 k-points) and 82 s (432 k-points) on 4 vCPUs (Intel Xeon Platinum 8488C).", "Our DFT code, r²SCAN single point with band energies, 3 runs (8 atoms): from 15 s (5×5×5 k-mesh, bands at 4 k-points) to 2.2 min (200 k-points, bands at 296 k-points) on 4 vCPUs (Intel Xeon), summing to 2.8 min.", "Our DFT code, r²SCAN single point with band energies (8 atoms, 200 k-points, bands at 10 k-points): 6 s on 16 vCPUs (AMD EPYC).", "Our DFT code, HSE06 single point with band energies, 3 runs (8 atoms, 75 k-points): from 2.5 min (bands at 2 k-points) to 3.4 min (bands at 5 k-points) on 16 vCPUs (AMD EPYC), summing to 8.8 min.", "Our DFT code, HSE06 single point (8 atoms, 75 k-points): 73 s on 16 vCPUs (AMD EPYC).", "Our DFT code, r²SCAN DFPT permittivity and Born charges with their ground state (8 atoms, 42 k-points): 3.0 min on 16 vCPUs (AMD EPYC).", "Our DFT code, r²SCAN DFPT Γ-point phonons with their ground state (8 atoms, 42 k-points): 78 min on 4 vCPUs (Intel Xeon 6975P-C).", "pydefect, finite-size charge corrections, 8 runs: 2 to 3 s each on 4 vCPUs (AMD EPYC), summing to 18 s.", "Its runs, timed or not, include those on the perfect crystal, and the semilocal search for the defect's structures."]}}